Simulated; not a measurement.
{"formula": "Y2TiO5", "space_group": "Pnma", "property": "point defect", "of": {"defect": "Co on Ti's site"}, "method": {"name": "r²SCAN supercell at one k-point, searched from several starting structures in PBEsol, corrected for its size, and set against HSE06's band edges", "program": "VASP 6.6.1, with our DFT code for the band edges and the permittivity, and pydefect 0.10.1 for the correction", "known_error": "Twenty-nine levels of Ti to Cu, nearly all in tetrahedral semiconductors, were 0.2 eV from measured ones on average, but both in gaps of over 3.5 eV were 0.8 too high; formation energies were 0.5 eV off for Schottky and Frenkel pairs, nearly all in halides, and a like calculation of neutral oxygen vacancies was 0.8 eV off."}, "notes": ["Charges from +3 to −3 were calculated, in a supercell of 96 atoms whose images lie 10.3 Å apart. There, at one mean-value k-point, away from Γ, VASP relaxed 36 defect structures with PBEsol, and then, with r²SCAN, the best at each charge that the defect held. A relaxation stops, often at its first step in the second functional, once it is predicted to gain under 4 meV more in the first or 8 meV in the second, and that gain is counted. One that runs out of steps may have up to 50 meV left. The size correction (after Kumagai and Oba) uses a static permittivity of 12.9 to 17.0 by axis.", "Only the nearest neighbours are listed, so longer bonds may be left out.", "The remaining notes are on the crystal's structure and ground state.", "In a wide-gap oxide of Ti, V, Nb, Ta, Mo or W, the gap in r²SCAN is typically 0 to 15% below the measured edge of absorption, by our tests."], "caution": "Some of these results are doubtful; see the notes after them.", "values": {"stable_charges": null, "transition_levels": null, "formation_energy_with_fermi_level_at_valence_band_top_eV": null, "formation_energy_with_fermi_level_in_mid_gap_eV": null}, "structure": {"cell": {"a": 10.34, "b": 3.687, "c": 11.242}, "sites": [["Y", "4c", 0.1158, 0.25, 0.2232], ["Y", "4c", 0.1363, 0.25, 0.5563], ["Ti", "4c", 0.1735, 0.25, 0.8809], ["O", "4c", 0.0063, 0.25, 0.846], ["O", "4c", 0.2248, 0.25, 0.0429], ["O", "4c", 0.256, 0.25, 0.7299], ["O", "4c", 0.2653, 0.25, 0.3836], ["O", "4c", 0.4944, 0.25, 0.1052]], "relaxed_in": "r²SCAN", "starting_structure": "a calculated one from the Materials Project"}, "ground_state": {"method": "r²SCAN", "program": "our DFT code", "energy_above_hull_meV_per_atom": 0, "magnetic_order": "none"}, "notes_on_the_results": {"notes": ["The band edges are HSE06's, by our DFT code, 5.2 eV apart. Aligned by the mean electrostatic potential, HSE06's valence-band top lies 0.74 eV below r²SCAN's, and its conduction-band bottom 0.60 eV above r²SCAN's, whose gap is 3.85 eV with the supercell's settings. Unless it is said below, a deep level stays put while those edges move, so its depth changes by that edge's shift.", "The defect's levels aren't settled, since at a charge of −3 a run didn't finish or didn't settle.", "The study goes on without counting those runs of the defect, so none of the numbers below is settled. As the Fermi level rises through the gap, the defect's charge goes from +2 to +1, then 0, then −1, then −2. (+2/+1) lies 0.52 eV above the valence-band top and 4.67 eV below the conduction-band bottom. (+1/0) lies 1.16 eV above the valence-band top and 4.03 eV below the conduction-band bottom. (0/−1) lies 1.97 eV above the valence-band top and 3.21 eV below the conduction-band bottom. (−1/−2) lies 3.52 eV above the valence-band top and 1.67 eV below the conduction-band bottom.", "At a charge of −1, with four unpaired electrons and 76% of the atoms' spin on one Co, it has 5 O at 1.75 to 2.02 Å, where Ti had 5 O at 1.77 to 1.95 Å. At a charge of −2, with three unpaired electrons and 89% of the atoms' spin on one Co, it has 5 O at 1.96 to 2.05 Å, where Ti had 5 O at 1.77 to 1.95 Å. At a charge of 0, with three unpaired electrons and 76% of the atoms' spin on one Co, it has 5 O at 1.78 to 1.89 Å, where Ti had 5 O at 1.77 to 1.95 Å. At a charge of +1, with two unpaired electrons and 70% of the atoms' spin on one Co, it has 5 O at 1.68 to 1.84 Å, where Ti had 5 O at 1.77 to 1.95 Å. At a charge of +2, with three unpaired electrons and 55% of the atoms' spin on one Co, it has 5 O at 1.67 to 1.84 Å, where Ti had 5 O at 1.77 to 1.95 Å.", "Formation energy, not settled: 0.38 eV with the Fermi level in mid-gap (−0.68 eV at the valence-band top and −3.88 eV at the conduction-band bottom), under the conditions of growth that favour the defect most, with chemical potentials, counted from the elements at 0 K, of −1.72 eV for Co and −8.38 eV for Ti, in equilibrium with O₂ gas at 1000 K and 1 bar, solid Y₂O₃ from the Materials Project and solid Co₃O₄ from the Materials Project. Where the energy is below zero, the defect would form until it had moved the Fermi level.", "At a charge of 0 the defect can capture an electron from the conduction-band bottom, which frees 3.21 eV. Its luminescence isn't settled, since its levels aren't, so these numbers are only for information. The atoms then move, by 1.8 amu^½ Å in mass-weighted distance, and give 1.10 eV to phonons, so the emission peaks at 2.11 eV. Of that relaxation, 0.32 eV is the correction for the cell's size, mostly for the ions' polarisation beyond it. The motion and its forces are only those within the cell. By the forces that set off that motion, the phonons' mean energy is 76 meV, and so the Huang–Rhys factor is 15. That makes the band 0.68 eV wide at half its height in the cold, and 0.72 eV at 300 K. The two states' parabolas cross 1.0 eV up, which is the classical barrier to capture without light. Any error in HSE06's gap passes into these energies.", "At a charge of −3 at least one starting structure didn't settle, or rearranged the whole cell, and is left out. Where Co has a partly filled d or f shell, its levels are less sure, since r²SCAN misplaces such a shell."]}, "run_times": {"this_property": ["Our DFT code, r²SCAN single point (32 atoms, 24 k-points): 18 s on 4 vCPUs (AMD EPYC).", "Our DFT code, HSE06 single point with band energies (32 atoms, 12 k-points, bands at 3 k-points): 1.8 min on 16 vCPUs (AMD EPYC).", "Our DFT code, r²SCAN single point with band energies (32 atoms, 48 k-points, bands at 4 k-points): 40 s on 4 vCPUs (AMD EPYC).", "Our DFT code, r²SCAN DFPT Γ-point phonons, permittivity and Born charges with their ground state (32 atoms, 24 k-points, further k-points of its own for the field's response): 83 s on 16 vCPUs (AMD EPYC).", "pydefect, finite-size charge corrections, 39 runs: 2 to 3 s each on 4 vCPUs, summing to 1.7 min.", "Its runs, timed or not, include those on the perfect crystal, and any on an element, but not those behind its hull of competing phases."]}}